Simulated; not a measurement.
{"formula": "Ag2In2TeS3", "space_group": "C2", "property": "core-level shift in X-ray photoemission", "of": {"line": "S 2p", "reference": "2H-TaS₂, in space group 194"}, "method": {"name": "r²SCAN without spin–orbit coupling, with a core electron taken out of one atom in a supercell of 48 atoms, and the valence electrons relaxed (ΔSCF). Our own script subtracts the reference crystal's result", "program": "VASP 6.6.1, with our DFT code and pydefect 0.10.1 for a charged supercell's images", "known_error": "In our tests on 31 lines of mostly covalent crystals with a gap and no oxygen or halogen, it missed the measured shifts by 0.3 eV on average, usually too high, and by about 0.9 in diamond, AlN and ZnS, while in ionic oxides most shifts were about 1 eV too high."}, "notes": ["The hole leaves the supercell charged. The screening part includes a correction of +0.26 eV for its periodic images, with the electrons' permittivity of 7.3 to 7.6 that our DFT code gives in r²SCAN.", "Counted from the valence band's top, as the known error's measurements of such crystals are too, a shift tells as much of that top as of the atom's charge. Counted from the Fermi level, as most spectra are, the line would lie higher by up to that top's real distance from the conduction band. The top is r²SCAN's, whose error differs between kinds of state, so a small shift between two crystals with unlike tops may be the functional's.", "If the valence band's top is mainly of the p states of Te, spin–orbit coupling would raise it, and the shift with it, by tenths of an eV.", "The sites of S are numbered as the structure lists them, and a value without a site is the mean over its atoms.", "A positive shift is a higher binding energy than the reference's. The initial-state part is from the level's depth in the ground state, and the screening part is positive where the hole is screened less well than in the reference. Satellites, vibrations and surfaces are left out.", "The level's depth is from the crystal's own cell, and the screening part from two runs of the supercell with the same settings, with the hole and without. There the hole's atom is a species of its own, and the others may have softer PAW files.", "The reference was calculated at its measured structure.", "The remaining notes are on the crystal's structure and ground state.", "r²SCAN+rVV10 puts Cu's and Ag's filled d levels too high, so such a compound's gap is typically 0.6 to 1.1 eV too narrow, and can close."], "values": {"binding_energy_from_the_valence_band_top_eV": 161.36, "binding_energy_shift_eV": 0.55, "initial_state_part_eV": 0.19, "screening_part_eV": 0.36, "binding_energy_from_the_valence_band_top_by_site_eV": {"S1": 161.38, "S2": 161.35}, "binding_energy_shift_by_site_eV": {"S1": 0.57, "S2": 0.54}, "initial_state_part_by_site_eV": {"S1": 0.21, "S2": 0.18}, "screening_part_by_site_eV": {"S1": 0.36, "S2": 0.36}, "counted_from": "the valence band's top", "reference_counted_from": "the Fermi level"}, "structure": {"cell": {"a": 13.012, "b": 5.93, "c": 6.091, "beta": 116.75}, "sites": [["Ag", "4c", 0.1423, 0, 0.8636], ["In", "4c", 0.1276, 0.4635, 0.3885], ["Te", "2a", 0, 0.7439, 0], ["S", "2b", 0, 0.2295, 0.5], ["S", "4c", 0.2488, 0.2185, 0.2667]], "relaxed_in": "r²SCAN+rVV10", "starting_structure": "a calculated one, made by putting other elements into a structure from the Materials Project or the Crystallography Open Database and relaxing it with the learned potential PET-OMat"}, "ground_state": {"method": "r²SCAN+rVV10", "program": "our DFT code", "energy_above_hull_meV_per_atom": 43, "magnetic_order": "none"}, "run_times": {"this_property": ["Our DFT code, r²SCAN DFPT permittivity and Born charges with their ground state (8 atoms, 147 k-points, further k-points of its own for the field's response): 2.8 min on 16 vCPUs (Intel Xeon).", "pydefect, image-charge correction: 2 s on 4 vCPUs (AMD EPYC).", "Its runs, timed or not, include those on its reference."]}}